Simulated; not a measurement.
{"series": "CH3C(O)2CHC(CH3)O* + O* → CH3C(O)2CHC(CH2)O* + OH*, on the clean faces of conductors", "what_changes": "the face", "about": "These values are gathered from the members' own records, and the series may have further members that aren't given here. A pair of members is compared in the methods that have both. The methods disagree on it if two put it in opposite orders, each by more than any stated margin, and it's otherwise too close to tell if one is within that margin. Signs are counted likewise. A percentage is null where the mean size is within the margin. Agreement between methods doesn't show that they're right.", "quantities": [{"quantity": "the reaction's energy, in eV", "methods_and_checks": ["Plane-wave PAW DFT. rev-vdW-DF2 made the structures and vibrations, from starts that learned potentials proposed, and r²SCAN+rVV10, optB88-vdW and RPBE are single points on those structures. optB88-vdW is close kin to rev-vdW-DF2, so their agreement shows little, and RPBE has no dispersion, so it binds large fragments too weakly. A star marks what is adsorbed. Each fragment is alone in its cell on a clean face, where a film that grows is crowded and rough. Energies are electronic, with no zero-point energy unless they say so. Against 9 binding energies of H, O and small molecules on Ru, Rh and Ir, derived from measurements, the mean absolute error was 0.33 eV (29% of the mean size) in rev-vdW-DF2, 0.49 (43%) in r²SCAN+rVV10, 0.33 (29%) in optB88-vdW and 0.29 (25%) in RPBE. In rev-vdW-DF2, all of them were too strong. RPBE's error is mostly that of NH₃ and two alkanes, which it binds too weakly or not at all. In rev-vdW-DF2, 7 differences between them of over 0.2 eV (0.61 on average) were 25% off, and 100% had the right sign. So rev-vdW-DF2 missed our pass mark (0.2 eV and 25%, with differences under 50% off and 85% right in sign). Trends between faces are barely tested. No measured case had a halogen, a precursor or a large ligand, or was on Mo or a compound."], "members": [{"member": "Ir(100)", "rev-vdW-DF2": -0.71, "r²SCAN+rVV10": -0.86, "optB88-vdW": -0.67, "RPBE": -0.67}, {"member": "Mo(110)", "rev-vdW-DF2": 0.59, "r²SCAN+rVV10": 0.56, "optB88-vdW": 0.65, "RPBE": 0.67}, {"member": "Mo(111)", "rev-vdW-DF2": 0.27, "r²SCAN+rVV10": 0.23, "optB88-vdW": 0.24, "RPBE": 0.07}, {"member": "Rh(100)", "rev-vdW-DF2": -0.58, "r²SCAN+rVV10": -0.61, "optB88-vdW": -0.55, "RPBE": -0.55}, {"member": "Rh(211)", "rev-vdW-DF2": -0.6, "r²SCAN+rVV10": -0.71, "optB88-vdW": -0.55, "RPBE": -0.43}, {"member": "Ru(10-11)", "rev-vdW-DF2": 0.09, "r²SCAN+rVV10": 0.01, "optB88-vdW": 0.1, "RPBE": 0.16}, {"member": "Ru(10-15)", "rev-vdW-DF2": -0.31, "r²SCAN+rVV10": -0.37, "optB88-vdW": -0.26, "RPBE": -0.18}], "agreement": {"margin": 0.05, "all methods but RPBE": {"on_each_member's_sign": {"agree": 6, "disagree": 0, "too_close_to_tell": 1}, "on_each_pair's_order": {"agree": 20, "disagree": 0, "too_close_to_tell": 1}}, "all methods": {"on_each_member's_sign": {"agree": 6, "disagree": 0, "too_close_to_tell": 1}, "on_each_pair's_order": {"agree": 19, "disagree": 2}}, "r²SCAN+rVV10 against rev-vdW-DF2": {"on_each_member's_sign": {"agree": 6, "disagree": 0, "too_close_to_tell": 1}, "on_each_pair's_order": {"agree": 20, "disagree": 0, "too_close_to_tell": 1}, "mean_difference": -0.0714, "mean_absolute_difference_as_percent_of_the_mean_size": 15.9, "mean_absolute_difference_in_changes_between_members_as_percent_of_their_mean_size": 8.9}, "optB88-vdW against rev-vdW-DF2": {"on_each_member's_sign": {"agree": 7, "disagree": 0}, "on_each_pair's_order": {"agree": 20, "disagree": 0, "too_close_to_tell": 1}, "mean_difference": 0.03, "mean_absolute_difference_as_percent_of_the_mean_size": 8.6, "mean_absolute_difference_in_changes_between_members_as_percent_of_their_mean_size": 5.9}, "RPBE against rev-vdW-DF2": {"on_each_member's_sign": {"agree": 7, "disagree": 0}, "on_each_pair's_order": {"agree": 19, "disagree": 1, "too_close_to_tell": 1}, "mean_difference": 0.0457, "mean_absolute_difference_as_percent_of_the_mean_size": 22.9, "mean_absolute_difference_in_changes_between_members_as_percent_of_their_mean_size": 21.4}}}, {"quantity": "the barrier, as the rise from the reactants to the highest of them, the top and the products, in eV", "methods_and_checks": ["Plane-wave PAW DFT. rev-vdW-DF2 made the structures and vibrations, from starts that learned potentials proposed, and r²SCAN+rVV10, optB88-vdW and RPBE are single points on those structures. optB88-vdW is close kin to rev-vdW-DF2, so their agreement shows little, and RPBE has no dispersion, so it binds large fragments too weakly. A star marks what is adsorbed. Each fragment is alone in its cell on a clean face, where a film that grows is crowded and rough. Energies are electronic, with no zero-point energy unless they say so. Against 15 barriers of small molecules on Ru, Rh, Ir and NiAl, derived from measurements (three are those of functionals that match molecular beams, one of them RPBE), the mean absolute error was 0.41 eV (46% of the mean size) in rev-vdW-DF2, 0.50 (55%) in r²SCAN+rVV10, 0.35 (39%) in optB88-vdW and 0.16 (18%) in RPBE. On average rev-vdW-DF2 put the 7 from the gas 0.56 eV (77%) too low, the 5 splittings on the surface 0.29 eV (31%) too low and the 3 recombinations 0.28 eV (22%) too high. In rev-vdW-DF2, 29 differences between them of over 0.2 eV (0.87 on average) were 58% off, and 86% had the right sign. So rev-vdW-DF2 missed our pass mark (0.2 eV and 25%, with differences under 50% off and 85% right in sign). RPBE met it. Trends between faces are barely tested. No measured case had a halogen, a precursor or a large ligand, or was on Mo or a silicide."], "members": [{"member": "Ir(100)", "rev-vdW-DF2": 0.89, "r²SCAN+rVV10": 0.98, "optB88-vdW": 0.87, "RPBE": 0.73}, {"member": "Mo(110)", "rev-vdW-DF2": 1.28, "r²SCAN+rVV10": 1.31, "optB88-vdW": 1.27, "RPBE": 1.31}, {"member": "Mo(111)", "rev-vdW-DF2": 0.57, "r²SCAN+rVV10": 0.59, "optB88-vdW": 0.6, "RPBE": 0.47}, {"member": "Rh(100)", "rev-vdW-DF2": 0.84, "r²SCAN+rVV10": 0.84, "optB88-vdW": 0.92, "RPBE": 1.04}, {"member": "Rh(211)", "rev-vdW-DF2": 0.98, "r²SCAN+rVV10": 1.04, "optB88-vdW": 0.98, "RPBE": 1.02}, {"member": "Ru(10-11)", "rev-vdW-DF2": 1.21, "r²SCAN+rVV10": 1.22, "optB88-vdW": 1.21, "RPBE": 1.32}, {"member": "Ru(10-15)", "rev-vdW-DF2": 1.23, "r²SCAN+rVV10": 1.26, "optB88-vdW": 1.26, "RPBE": 1.27}], "agreement": {"margin": 0.05, "all methods but RPBE": {"on_each_member's_sign": {"agree": 7, "disagree": 0}, "on_each_pair's_order": {"agree": 18, "disagree": 0, "too_close_to_tell": 3}}, "all methods": {"on_each_member's_sign": {"agree": 7, "disagree": 0}, "on_each_pair's_order": {"agree": 16, "disagree": 1, "too_close_to_tell": 4}}, "r²SCAN+rVV10 against rev-vdW-DF2": {"on_each_member's_sign": {"agree": 7, "disagree": 0}, "on_each_pair's_order": {"agree": 18, "disagree": 0, "too_close_to_tell": 3}, "mean_difference": 0.0343, "mean_absolute_difference_as_percent_of_the_mean_size": 3.4, "mean_absolute_difference_in_changes_between_members_as_percent_of_their_mean_size": 11.8}, "optB88-vdW against rev-vdW-DF2": {"on_each_member's_sign": {"agree": 7, "disagree": 0}, "on_each_pair's_order": {"agree": 18, "disagree": 0, "too_close_to_tell": 3}, "mean_difference": 0.0157, "mean_absolute_difference_as_percent_of_the_mean_size": 2.4, "mean_absolute_difference_in_changes_between_members_as_percent_of_their_mean_size": 12.7}, "RPBE against rev-vdW-DF2": {"on_each_member's_sign": {"agree": 7, "disagree": 0}, "on_each_pair's_order": {"agree": 16, "disagree": 0, "too_close_to_tell": 5}, "mean_difference": 0.0229, "mean_absolute_difference_as_percent_of_the_mean_size": 9.7, "mean_absolute_difference_in_changes_between_members_as_percent_of_their_mean_size": 46.7}}}]}